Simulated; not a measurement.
{"formula": "C10H11CrNO2", "space_group": "P2_1/m", "property": "spin–orbit splittings at the band edges", "method": {"name": "r²SCAN with spin–orbit coupling", "program": "dft", "known_error": "In our tests on 11 semiconductors with no atom heavier than tellurium, r²SCAN's split-off energies were typically 5% under the measured ones (in Carrier and Wei, arXiv:cond-mat/0403409), while its gaps are usually too narrow, and its spin splittings have had only one test against measurement (Sakano et al., arXiv:1205.3005)."}, "notes": ["The bands, and so the gap, were made self-consistent with spin–orbit coupling, with no atom moved.", "The crystal has an inversion, which with time reversal keeps every level twofold, so no band's spins are split.", "Coordinates of k are in the reciprocal axes of the conventional cell.", "The remaining notes are on the crystal's structure and ground state.", "In a crystal of molecules, the gap in r²SCAN+rVV10 was typically 35 to 45% narrower than by G₀W₀ in our tests."], "values": {"r²SCAN_gap_without_the_coupling_eV": 3.07, "r²SCAN_gap_with_the_coupling_eV": 3.07, "valence_top_at": "near k = (0.25, 0, 0)", "conduction_bottom_at": "Γ", "valence_spin_splitting_meV": 0, "valence_spin_splitting_coefficient_α_eV_Å": 0, "conduction_spin_splitting_meV": 0, "conduction_spin_splitting_coefficient_α_eV_Å": 0}, "structure": {"cell": {"a": 5.677, "b": 10.385, "c": 8.344, "beta": 96.22}, "sites": [["N", "2e", 0.1816, 0.25, 0.4103], ["H", "2e", 0.5696, 0.25, 0.7843], ["H", "4f", 0.1583, 0.5402, 0.1462], ["H", "4f", 0.189, 0.0488, 0.423], ["H", "4f", 0.1729, 0.1294, 0.611], ["H", "4f", 0.2784, 0.1211, 0.9656], ["H", "4f", 0.4432, 0.1266, 0.5215], ["Cr", "2e", 0.874, 0.25, 0.0913], ["C", "2e", 0.0556, 0.25, 0.2719], ["C", "2e", 0.7551, 0.25, 0.8296], ["C", "4f", 0.129, 0.1817, 0.9264], ["C", "4f", 0.1018, 0.6393, 0.1324], ["C", "4f", 0.2506, 0.1309, 0.4969], ["C", "4f", 0.3164, 0.6316, 0.8302], ["O", "4f", 0.4375, 0.5561, 0.7761]], "relaxed_in": "r²SCAN+rVV10", "starting_structure": "a measured one from the Crystallography Open Database"}, "ground_state": {"method": "r²SCAN+rVV10", "program": "dft", "energy_above_hull_meV_per_atom": 326, "magnetic_order": "none"}, "notes_on_the_results": {"notes": ["Without the coupling, neither edge is a threefold level that lies clear of the other bands, so no split-off energy is given.", "The remaining notes are on the crystal's structure and ground state.", "Its volume ends 8% smaller than in the measured structure from which it began. The calculation leaves out thermal and zero-point expansion."]}, "run_times": {"this_property": ["r²SCAN single point, 2 runs (50 atoms): 8 s (24 k-points) and 21 s (84 k-points) on 16 vCPUs (Intel Xeon).", "r²SCAN single point with band energies, 2 runs (50 atoms, 24 k-points): 9 s (bands at 15 k-points) and 15 s (bands at 75 k-points) on 16 vCPUs (AMD EPYC).", "r²SCAN+SOC single point with band energies (50 atoms, 24 k-points, with a search for the band edges over many further k-points): 21 s on 16 vCPUs (AMD EPYC).", "Together these used 20 vCPU-minutes."]}}